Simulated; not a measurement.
{"material": "amorphous Al₆₄La₂₉Si₇ oxynitride with 18% N", "family": "silicate glasses and oxynitrides", "design": {"base": "Al", "second": "Si", "second_percent": 7, "third": "La", "third_percent": 29, "fourth": null, "fourth_percent": 0, "nitrogen": 18}, "nominal_atomic_percent": {"Al": 26.58, "La": 12.04, "N": 10.53, "O": 47.95, "Si": 2.91}, "method": "One cell of this glass, which learned potentials quenched from the melt and DFT then relaxed. One cell's values scatter about the glass's. Springs kept the hot anions from pairing. So fast a quench leaves more disorder than a real glass has, and the composition may really crystallise or unmix. VASP then calculated the cells in r²SCAN+rVV10 at one k-point, without spin. A cell counts as relaxed if no force is over 0.15 eV/Å. A learned potential proposes how the ions follow a strain or a field, and directions in which it slides are pinned. That can leave one cell's modulus a fifth too high. The moduli are Voigt's averages, an upper bound. Neighbours are counted within 1.32 times the cation's usual distance to its three nearest anions, and their means are over the cations. The mean bond length averages each kind of bond's median. The formation energy is from the elements' crystals and molecules, whose runs had their own cutoff and k-meshes, with no correction. The electrons' responses are plain r²SCAN's. The spectrum is of independent electrons on a finer mesh, with the empty bands raised by HSE06's shift. Tauc's line is fitted where α is 30,000 to 200,000 per cm, and no gap is given where it ends well below the cells' lowest transitions. The index is at 633 nm, from ε∞ in a finite field, with that spectrum's dispersion.", "check_against_measurements": {"summary": "Against measurements on dense films and bulk glasses of oxides and oxynitrides, this method's mean error, and its root-mean-square error in a change, were: density 1% low and 5% (45 cases); Young's modulus 18% low and 21% (29 cases); index 1% high and 3% (34 cases); dielectric constant κ 3% low and 37% (76 cases); Tauc gap 13% low and 23% (31 cases, and 1 with no value). Over amorphous materials of all sorts, they were 1% high and 2% for 50 bond lengths, and 1% high and 13% for 53 coordination numbers. No formation energy or thermal conductivity was compared.", "properties": {"density": {"bar": "met", "least_change_taken_as_resolved": "12%"}, "Young's modulus": {"bar": "missed, with an error in a change of 21% (23% among films), against a bar of 11% and 64% for predicting no change", "least_change_taken_as_resolved": "26%"}, "refractive index": {"bar": "missed, with an error in a change of 4.1% among films, against a bar of 3.5% and 19% for predicting no change", "least_change_taken_as_resolved": "7%"}, "dielectric constant κ": {"bar": "missed, with an error in a change of 37% (45% among films), against a bar of 15% and 90% for predicting no change", "least_change_taken_as_resolved": "57%"}, "Tauc gap": {"bar": "missed, with an error in a change of 23%, against a bar of 9% and 39% for predicting no change", "least_change_taken_as_resolved": "26%"}, "mean bond length": {"bar": "missed, with an error in a change of 2.7% among films, against a bar of 2% and 22% for predicting no change", "least_change_taken_as_resolved": "4%"}, "mean coordination number": {"bar": "missed, with an error in a change of 13% (15% among films), against a bar of 10% and 69% for predicting no change", "least_change_taken_as_resolved": "17%"}}}, "atoms_in_the_cell": {"Al": 27, "La": 12, "N": 11, "O": 48, "Si": 3}, "density_g_per_cm3": 4.33, "youngs_modulus_gpa": 133.441, "mean_coordination": 5.0, "mean_bond_length_angstrom": 2.08, "formation_energy_ev_per_atom": -2.987, "static_dielectric_constant": 12.728, "refractive_index": 1.896, "tauc_gap_ev": 4.941, "bulk_modulus_gpa": 106.168, "shear_modulus_gpa": 51.7, "electronic_dielectric_constant": 3.503, "hse06_gap_between_levels_at_gamma_ev": 4.457, "failures": [], "structure_from_the_learned_potential": {"cubic_cell_side_angstrom": 10.934, "positions_angstrom": {"Al": [[0.566, 8.257, 9.714], [5.917, 2.497, 1.276], [0.823, 3.302, 7.306], [9.83, 8.105, 0.847], [0.108, 3.748, 3.389], [3.549, 4.268, 7.334], [10.424, 10.66, 1.351], [2.317, 5.703, 3.103], [4.453, 5.901, 1.076], [5.552, 9.968, 7.415], [10.48, 7.119, 3.866], [2.971, 7.465, 8.01], [7.989, 9.18, 3.288], [9.819, 3.737, 9.224], [6.535, 8.292, 0.734], [7.724, 7.123, 5.32], [3.702, 3.153, 10.239], [5.29, 7.104, 6.967], [5.07, 5.868, 9.431], [5.309, 4.771, 3.387], [5.382, 10.41, 1.795], [8.532, 3.709, 4.003], [8.777, 1.921, 6.944], [5.182, 7.873, 3.747], [8.289, 9.907, 6.371], [2.921, 3.297, 4.864], [2.07, 8.511, 5.067]], "La": [[10.917, 0.261, 8.928], [8.649, 7.382, 8.647], [6.868, 1.061, 9.587], [6.689, 4.231, 7.261], [6.122, 1.432, 4.808], [3.745, 9.814, 10.119], [1.937, 8.726, 2.1], [2.725, 1.496, 2.191], [3.166, 0.847, 6.981], [0.134, 0.329, 4.878], [1.252, 5.04, 0.068], [7.553, 5.054, 0.141]], "N": [[6.265, 8.938, 2.573], [3.578, 10.31, 1.478], [9.548, 2.907, 2.684], [3.993, 5.967, 7.82], [10.721, 8.788, 8.136], [0.135, 9.44, 0.124], [10.049, 5.055, 4.354], [5.925, 7.213, 5.307], [7.579, 2.637, 0.61], [0.033, 8.613, 5.073], [5.528, 6.91, 10.92]], "O": [[0.613, 3.923, 8.933], [2.091, 10.305, 5.443], [10.734, 7.365, 2.144], [8.264, 5.611, 6.137], [1.474, 6.869, 4.067], [1.881, 7.783, 6.705], [8.625, 4.989, 8.979], [9.253, 2.156, 8.679], [7.025, 1.923, 7.359], [0.768, 0.005, 2.543], [8.164, 7.696, 0.3], [7.233, 9.894, 7.826], [3.743, 4.982, 10.511], [0.853, 1.592, 7.018], [4.914, 1.994, 10.841], [6.017, 4.33, 9.468], [6.796, 4.07, 3.951], [9.143, 9.631, 2.02], [2.835, 6.471, 1.592], [1.293, 2.675, 4.164], [5.726, 1.134, 2.4], [3.549, 4.644, 3.86], [8.456, 2.523, 5.309], [5.145, 10.723, 5.933], [7.904, 10.293, 4.679], [8.541, 8.186, 6.451], [10.108, 3.817, 6.825], [4.661, 3.578, 6.148], [3.516, 8.408, 4.011], [10.541, 6.909, 10.372], [2.102, 4.021, 6.333], [1.177, 4.609, 2.345], [2.165, 10.824, 8.861], [5.265, 4.131, 1.687], [4.435, 8.558, 7.672], [6.12, 9.977, 0.139], [2.312, 2.835, 0.345], [9.907, 1.16, 0.497], [2.275, 7.788, 9.569], [4.929, 0.163, 8.6], [9.883, 3.781, 0.106], [5.201, 6.381, 2.733], [3.774, 1.847, 4.381], [9.426, 0.27, 6.763], [3.381, 3.005, 8.526], [6.446, 6.633, 8.2], [10.622, 6.407, 6.831], [8.591, 7.544, 3.841]], "Si": [[9.857, 5.211, 6.022], [0.158, 8.026, 6.674], [9.214, 2.552, 1.064]]}}, "structure_relaxed_by_dft": {"cubic_cell_side_angstrom": 10.927, "positions_angstrom": {"Al": [[0.562, 8.25, 9.698], [5.907, 2.505, 1.274], [0.815, 3.305, 7.294], [9.833, 8.084, 0.838], [0.128, 3.74, 3.394], [3.514, 4.273, 7.339], [10.402, 10.65, 1.333], [2.317, 5.714, 3.109], [4.457, 5.895, 1.085], [5.567, 9.96, 7.421], [10.473, 7.106, 3.863], [2.957, 7.466, 8.009], [7.99, 9.165, 3.288], [9.817, 3.741, 9.218], [6.529, 8.29, 0.741], [7.714, 7.107, 5.317], [3.701, 3.153, 10.23], [5.272, 7.106, 6.968], [5.065, 5.879, 9.433], [5.318, 4.775, 3.396], [5.382, 10.411, 1.793], [8.54, 3.682, 3.995], [8.818, 1.947, 6.932], [5.174, 7.872, 3.747], [8.312, 9.884, 6.387], [2.975, 3.317, 4.879], [2.046, 8.5, 5.058]], "La": [[10.9, 0.255, 8.921], [8.632, 7.371, 8.653], [6.877, 1.08, 9.583], [6.659, 4.241, 7.265], [6.153, 1.406, 4.782], [3.75, 9.816, 10.106], [1.937, 8.738, 2.098], [2.701, 1.503, 2.208], [3.167, 0.835, 6.957], [0.101, 0.34, 4.862], [1.253, 5.056, 0.077], [7.556, 5.057, 0.154]], "N": [[6.258, 8.943, 2.581], [3.569, 10.297, 1.468], [9.566, 2.921, 2.666], [3.981, 5.967, 7.819], [10.688, 8.781, 8.131], [0.111, 9.436, 0.104], [10.05, 5.044, 4.359], [5.916, 7.218, 5.312], [7.575, 2.659, 0.616], [0.015, 8.599, 5.074], [5.517, 6.924, 10.915]], "O": [[0.615, 3.953, 8.91], [2.065, 10.304, 5.406], [10.718, 7.321, 2.13], [8.245, 5.593, 6.128], [1.467, 6.877, 4.064], [1.866, 7.79, 6.709], [8.611, 4.98, 8.966], [9.267, 2.143, 8.692], [7.057, 1.957, 7.341], [0.747, 0.013, 2.531], [8.16, 7.694, 0.313], [7.252, 9.879, 7.844], [3.747, 4.976, 10.512], [0.844, 1.596, 7.001], [4.921, 2.002, 10.824], [6.001, 4.326, 9.466], [6.793, 4.026, 3.958], [9.144, 9.618, 2.024], [2.843, 6.475, 1.598], [1.319, 2.671, 4.175], [5.734, 1.136, 2.39], [3.556, 4.666, 3.857], [8.512, 2.454, 5.259], [5.171, 10.716, 5.936], [7.942, 10.275, 4.687], [8.539, 8.16, 6.448], [10.063, 3.782, 6.831], [4.6, 3.574, 6.125], [3.505, 8.396, 4.013], [10.53, 6.907, 10.36], [2.08, 4.037, 6.321], [1.184, 4.615, 2.354], [2.16, 10.791, 8.832], [5.243, 4.126, 1.698], [4.428, 8.562, 7.684], [6.137, 9.984, 0.146], [2.317, 2.832, 0.353], [9.871, 1.15, 0.471], [2.263, 7.764, 9.577], [4.936, 0.174, 8.591], [9.886, 3.785, 0.098], [5.224, 6.383, 2.73], [3.799, 1.855, 4.358], [9.427, 0.27, 6.78], [3.364, 2.998, 8.515], [6.425, 6.631, 8.201], [10.61, 6.381, 6.843], [8.572, 7.517, 3.827]], "Si": [[9.837, 5.193, 6.024], [0.135, 8.012, 6.671], [9.214, 2.559, 1.055]]}}, "run_times": ["melt and quench on the learned potential PET-MAD-S 1.6 (with VASP's single points, to correct its pressure), 6 runs (99 to 101 atoms): 5,973 to 8,147 s each on 4 vCPUs (AMD EPYC).", "r²SCAN+rVV10 relaxation in VASP, 6 runs (99 to 101 atoms): 253 to 886 s each on 16 vCPUs (AMD EPYC, Intel Xeon).", "r²SCAN response to a field in VASP, 4 runs (99 to 101 atoms): 1,467 to 2,448 s each on 16 vCPUs (AMD EPYC, Intel Xeon).", "r²SCAN+rVV10 force constants in VASP, 4 runs (99 to 101 atoms): 644 to 1,036 s each on 16 vCPUs (AMD EPYC, Intel Xeon).", "r²SCAN+rVV10 elastic constants in VASP, 6 runs (99 to 101 atoms): 1,142 to 2,771 s each on 16 vCPUs (AMD EPYC, Intel Xeon).", "HSE06 levels in VASP, 4 runs (99 to 101 atoms): 167 to 227 s each on 16 vCPUs (AMD EPYC, Intel Xeon).", "r²SCAN optical spectrum in VASP, 4 runs (99 to 101 atoms): 459 to 683 s each on 16 vCPUs (AMD EPYC, Intel Xeon)."]}